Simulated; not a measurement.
{"formula": "CaZr2N3", "space_group": "Immm", "property": "optical response and colour of a metal", "method": {"name": "r²SCAN", "program": "dft", "known_error": "In our tests on 21 metals, its reflectance near 633 nm missed the measured one by 4 percentage points in the median, but by 19 to 28 in copper, TiN and AuAl₂, and in an earlier test by 38 in VN."}, "notes": ["The spectrum is that of independent particles, without local fields or spin–orbit coupling. The free electrons' damping isn't calculated, but taken as 0.1 eV. The transitions between bands are smeared by 0.1 eV, and their lifetimes, which would smooth peaks and dips, are left out.", "A reflectance is a flat surface's at normal incidence, and the colour is that of its mirror reflection in daylight. They and ε are means over polarisations. The film is free-standing and has that mean ε, and the sunlight is AM1.5G. The sphere is far smaller than the wavelength, and a value for a range is a mean over photon energy. The dip is the lowest clear local minimum from 390 to 750 nm, and its place is only rough.", "The lowest plasmon is taken as the first energy at which ε₁ rises through zero with an ε₂ under 2, or under 5 if that zero is sharp. The strongest peak of energy loss can lie far higher. Over 8 eV ε₁ often grazes zero, so the plasmon can be many eV wide, and another zero could have counted. Its energy hasn't been tested against measurement."], "values": {"unscreened_plasma_energy_of_free_electrons_eV": 3.05, "least_unscreened_plasma_energy_over_polarisations_eV": 2.41, "polarisation_of_plasmon_and_onset": "along a", "lowest_plasmon_eV": 12.71, "interband_onset_eV": null, "reflectance_percent": {"450 nm": 25, "550 nm": 21, "633 nm": 19, "650 nm": 20}, "permittivity_at_633_nm": {"ε1": 3.5, "ε2": 3.7}, "dip_in_reflectance": {"wavelength_nm": 620, "reflectance_percent": 19}, "interband_ε2": {"0.5 eV": 9.6, "0.75 eV": 6.3, "1 eV": 6.0, "1.25 eV": 6.2, "1.5 eV": 6.4, "2 eV": 3.4, "3 eV": 4.4, "5 eV": 6.3}, "colour_CIELAB": {"L*": 53, "a*": 0, "b*": -6, "C*": 6}, "sunlight_absorbed_by_an_opaque_piece_percent": 69, "daylight_through_a_10_nm_film_percent": 68, "width_of_hyperbolic_range_eV": 0.0, "absorption_of_a_small_sphere_in_water_um2_per_um3": {"400 to 700 nm": 11, "700 to 1350 nm": 13}, "mean_interband_ε2_from_800_to_2500_nm": 6.6}, "structure": {"cell": {"a": 3.504, "b": 4.488, "c": 11.034}, "sites": [["Ca", "2a", 0, 0, 0], ["Zr", "4i", 0, 0, 0.3133], ["N", "2c", 0.5, 0.5, 0], ["N", "4j", 0.5, 0, 0.1974]], "relaxed_in": "r²SCAN", "starting_structure": "a guess, made by putting other elements into a known structure and scaling its cell"}, "ground_state": {"method": "r²SCAN", "program": "dft", "energy_above_hull_meV_per_atom": 220, "magnetic_order": "none"}, "notes_on_the_results": {"notes": ["The free electrons' plasma energy is 3.05 eV (3.6 along a, 3.0 along b and 2.4 along c). The plasmon is given for light polarised along a, where the crystal conducts best. That polarisation's ε₁ first rises through zero at 1.49 eV, but with an ε₂ of 3.4 that is too damped to count as a plasmon. With such a loss a zero counts only if its width is under a fifth of its energy, and this one's width is 0.73 eV. The lowest zero that is sharp, or has little loss, is the plasmon at 12.71 eV.", "Up to 8 eV, the mean ε₂ of the transitions between bands has local peaks of 9.9 at 0.5 eV and 6.9 at 4.7 eV. For light polarised along a, the ε₂ of the transitions between bands is already over 1 at 0.3 eV, the lowest energy that is looked at, so no onset is given. A clear window, in which it stays under 1 just above the plasmon, is looked for only where the plasmon lies under 5 eV.", "At 633 nm, by axis, ε is 3.4 + 2.5i along a, 3.6 + 5.3i along b and 3.5 + 3.3i along c. Depending on the polarisation, it reflects 14% along a, 25% along b and 18% along c, a contrast of 10 points by the unrounded values.", "Between 0.5 and 5 eV, a small sphere of it in water absorbs with its most prominent peak at 1.37 eV, where its cross-section for each volume is 15 μm² per μm³ and ε is −1.2 + 4.0i for the polarisation that absorbs most. By 5 eV that cross-section has risen further, to 33. The sphere's plasmon needs ε₁ near −3.5 and a small ε₂.", "From 0.71 eV to 1.49 eV, ε₁ is negative for one polarisation and positive for another. But to count as hyperbolic it has to be larger in size than ε₂ in both, and no such range is 0.05 eV wide. Within that stretch it comes nearest at 0.97 eV, where ε is −6.7 + 6.6i along a, 0.78 + 8.6i along b and 5.8 + 5.7i along c.", "The remaining notes are on the crystal's structure and ground state.", "The crystal lies 220 meV per atom above another structure of this formula, one from our own calculations in space group P-3m1."]}, "run_times": {"this_property": ["r²SCAN single point with independent-particle optics (6 atoms, 768 k-points, 384-point k-mesh for the optics, 68 bands, k·p interpolation between the k-points): 36 s on 4 vCPUs (AMD EPYC)."]}}